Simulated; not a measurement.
{"formula": "NiPt3", "space_group": "I4/mmm", "property": "surface energy and work function", "of": {"face": "(0 0 1)", "terminations": ["2 Pt, with NiPt at 1.93 Å beneath it as cut", "NiPt, with 2 Pt at 1.93 Å beneath it as cut"]}, "method": {"name": "r²SCAN on a slab", "program": "dft", "known_error": "In our r²SCAN tests on four faces of Fe and Ni, work functions were 0.25 to 1.0 eV too low, and Fe's mean surface energy matched measurement; other magnets' are untested."}, "notes": ["The slab was started in the crystal's magnetic order, and no other was tried at the face.", "The surface stress is rough: in our test on one face of a metal, it went from 0.8 to 1.9 N/m with the mesh and the thickness.", "The moments are sizes, for each element's outermost atoms, however deep those lie. Each is within a sphere whose radius is about 0.4 of its atom's shortest bond, so a change in that bond at the face changes the value by that alone.", "The cut breaks 27.0 Ni–Pt (2.73 Å) and 27.0 Pt–Pt (2.73 Å) bonds per nm², for the two new faces together.", "The slab's two sides differ, so its energy and stress are their means, and any pair of numbers is in the order of the terminations.", "The slab is bare and stoichiometric. A learned potential (PET-OMat) chose its cut and starting positions, from which r²SCAN relaxed it, with its middle held. A reconstruction may have been missed, and no other thickness was tried.", "The values leave out spin–orbit coupling.", "The remaining notes are on the crystal's structure and ground state.", "r²SCAN can give a metal moments that are too large, or that the real one lacks, and can choose the wrong order."], "structure": {"cell": {"a": 3.852, "c": 7.719}, "sites": [["Ni", "2a", 0, 0, 0], ["Pt", "2b", 0, 0, 0.5], ["Pt", "4d", 0, 0.5, 0.25]], "relaxed_in": "r²SCAN", "starting_structure": "a calculated one from the Alexandria database", "slab": {"atoms": 12, "thickness_A": 11.6, "surface_cell": {"a": 3.85, "b": 3.85, "gamma": 90.0}}}, "values": {"mean_surface_energy_J_per_m2": 2.12, "work_function_eV": [5.64, 5.35], "mean_tensile_surface_stress_averaged_over_directions_N_per_m": 2.7, "outer_atoms_move_out_from_slab_middle_A": [{"Pt": -0.07}, {"Ni": -0.14, "Pt": -0.02}], "moment_within_spheres_of_topmost_atoms_μB": [{"Pt": 0.28, "Ni": 1.08}, {"Pt": 0.4, "Ni": 1.08}], "their_moment_within_spheres_in_the_crystal_μB": [{"Pt": 0.38, "Ni": 1.0}, {"Pt": 0.44, "Ni": 1.0}]}, "ground_state": {"method": "r²SCAN", "program": "dft", "energy_above_hull_meV_per_atom": 40, "magnetic_order": "ferromagnetic"}, "notes_on_the_results": {"notes": ["The remaining notes are on the crystal's structure and ground state.", "Another structure of this formula, one built by analogy with a form of CoPt₃, in space group R-3m, lies 36 meV per atom below the crystal."]}, "run_times": {"this_property": ["The learned potential PET-OMat, first guess at the structure, which DFT may not use (4 atoms): 10 s on 4 vCPUs (AMD EPYC).", "The learned potential PET-OMat, screening and relaxations of candidate slabs, 3 runs (at most 96 atoms): from 26 s (1 face) to 1.8 min (13 faces) on 16 vCPUs (AMD EPYC), summing to 3.0 min.", "r²SCAN relaxation in a fixed cell, 4 runs (spin-polarised, cell with vacuum): from 21 s (12 atoms, 100 k-points, 4 steps) to 1.9 min (24 atoms, 40 k-points, 5 steps) on 16 vCPUs (AMD EPYC), summing to 3.9 min.", "r²SCAN single point, 5 runs (spin-polarised): from 27 s (12 atoms, 225 k-points, cell with vacuum) to 2.5 min (24 atoms, 96 k-points, cell with vacuum) on 16 vCPUs (AMD EPYC), summing to 7.3 min.", "r²SCAN single point, 3 runs (4 atoms, spin-polarised): from 81 s (4,275 k-points) to 2.8 min (3,825 k-points) on 4 vCPUs (AMD EPYC), summing to 5.9 min.", "Together these used 4.2 vCPU-hours.", "These runs were for 4 cuts of its faces together."]}}